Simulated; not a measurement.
{"material": "amorphous Ti₅₄Nb₂₈Ta₁₈ oxide", "family": "optical oxide films and glasses", "design": {"base": "Ti", "second": "Ta", "second_percent": 18, "third": "Nb", "third_percent": 28, "fourth": null, "fourth_percent": 0}, "nominal_atomic_percent": {"Nb": 8.67, "O": 69.04, "Ta": 5.57, "Ti": 16.72}, "method": "One cell of this glass, which learned potentials quenched from the melt and DFT then relaxed. One cell's values scatter about the glass's. Springs kept the hot anions from pairing. So fast a quench leaves more disorder than a real glass has, and the composition may really crystallise or unmix. VASP then calculated the cells in r²SCAN+rVV10 at one k-point, without spin. A cell counts as relaxed if no force is over 0.15 eV/Å. A learned potential proposes how the ions follow a strain or a field, and directions in which it slides are pinned. That can leave one cell's modulus a fifth too high. The moduli are Voigt's averages, an upper bound. Neighbours are counted within 1.32 times the cation's usual distance to its three nearest anions, and their means are over the cations. The mean bond length averages each kind of bond's median. The formation energy is from the elements' crystals and molecules, whose runs had their own cutoff and k-meshes, with no correction. The electrons' responses are plain r²SCAN's. The spectrum is of independent electrons on a finer mesh, with the empty bands raised by HSE06's shift. Tauc's line is fitted where α is 30,000 to 200,000 per cm, and no gap is given where it ends well below the cells' lowest transitions. The index is at 633 nm, from ε∞ in a finite field, with that spectrum's dispersion.", "check_against_measurements": {"summary": "Against measurements on dense films and bulk glasses of oxides and oxynitrides, this method's mean error, and its root-mean-square error in a change, were: density 1% low and 5% (45 cases); Young's modulus 18% low and 21% (29 cases); index 1% high and 3% (34 cases); dielectric constant κ 3% low and 37% (76 cases); Tauc gap 13% low and 23% (31 cases, and 1 with no value). Over amorphous materials of all sorts, they were 1% high and 2% for 50 bond lengths, and 1% high and 13% for 53 coordination numbers. No formation energy or thermal conductivity was compared.", "properties": {"density": {"bar": "met", "least_change_taken_as_resolved": "12%"}, "Young's modulus": {"bar": "missed, with an error in a change of 21% (23% among films), against a bar of 11% and 64% for predicting no change", "least_change_taken_as_resolved": "26%"}, "refractive index": {"bar": "missed, with an error in a change of 4.1% among films, against a bar of 3.5% and 19% for predicting no change", "least_change_taken_as_resolved": "7%"}, "dielectric constant κ": {"bar": "missed, with an error in a change of 37% (45% among films), against a bar of 15% and 90% for predicting no change", "least_change_taken_as_resolved": "57%"}, "Tauc gap": {"bar": "missed, with an error in a change of 23%, against a bar of 9% and 39% for predicting no change", "least_change_taken_as_resolved": "26%"}, "mean bond length": {"bar": "missed, with an error in a change of 2.7% among films, against a bar of 2% and 22% for predicting no change", "least_change_taken_as_resolved": "4%"}, "mean coordination number": {"bar": "missed, with an error in a change of 13% (15% among films), against a bar of 10% and 69% for predicting no change", "least_change_taken_as_resolved": "17%"}}}, "atoms_in_the_cell": {"Nb": 8, "O": 67, "Ta": 6, "Ti": 16}, "density_g_per_cm3": 4.932, "youngs_modulus_gpa": 101.028, "mean_coordination": 5.533, "mean_bond_length_angstrom": 1.939, "formation_energy_ev_per_atom": -3.104, "static_dielectric_constant": 27.464, "refractive_index": 2.298, "tauc_gap_ev": 4.148, "bulk_modulus_gpa": 63.451, "shear_modulus_gpa": 40.914, "electronic_dielectric_constant": 4.996, "hse06_gap_between_levels_at_gamma_ev": 4.197, "failures": [], "structure_from_the_learned_potential": {"cubic_cell_side_angstrom": 10.723, "positions_angstrom": {"Nb": [[2.751, 8.8, 4.596], [10.005, 9.117, 3.2], [4.837, 1.36, 5.298], [5.929, 7.093, 2.064], [8.486, 3.36, 8.729], [1.405, 3.26, 0.577], [0.656, 9.167, 10.134], [2.656, 6.3, 8.384]], "O": [[7.18, 3.227, 7.478], [2.152, 3.071, 7.204], [9.453, 7.467, 2.633], [1.523, 3.656, 2.599], [0.774, 7.597, 0.355], [5.11, 0.693, 1.557], [6.944, 8.254, 6.069], [1.037, 8.846, 3.637], [8.673, 1.587, 9.242], [6.292, 8.964, 2.469], [5.629, 3.021, 4.908], [10.077, 3.639, 7.593], [9.358, 7.365, 6.993], [8.242, 2.012, 5.314], [8.105, 3.982, 10.523], [4.545, 8.072, 5.21], [3.779, 10.25, 5.851], [9.563, 9.574, 5.091], [4.335, 6.478, 1.438], [0.542, 5.656, 5.538], [2.735, 1.593, 1.711], [3.215, 1.581, 4.394], [7.871, 0.096, 0.715], [0.809, 5.93, 8.25], [8.224, 2.101, 2.178], [3.993, 6.933, 9.669], [1.047, 6.131, 2.653], [6.485, 7.675, 0.119], [6.541, 9.865, 9.106], [0.388, 0.964, 6.217], [1.572, 9.084, 6.148], [1.843, 10.266, 0.296], [0.226, 0.985, 3.22], [2.687, 6.924, 4.378], [10.61, 2.089, 0.799], [5.696, 6.382, 3.762], [9.065, 6.649, 10.704], [3.057, 0.524, 8.412], [3.437, 6.286, 6.786], [5.886, 3.376, 1.689], [4.36, 8.852, 7.934], [7.62, 4.272, 3.714], [4.327, 9.365, 0.155], [8.384, 5.473, 8.464], [4.598, 2.087, 7.026], [0.725, 10.14, 8.307], [7.164, 5.8, 1.501], [10.248, 9.903, 1.462], [3.37, 9.632, 2.966], [9.507, 9.402, 9.719], [4.697, 2.293, 9.962], [0.95, 3.26, 4.787], [5.873, 5.007, 10.064], [6.237, 0.575, 4.031], [6.259, 0.125, 6.315], [1.877, 2.432, 9.745], [3.34, 3.937, 0.839], [3.289, 4.602, 9.046], [8.72, 10.651, 7.104], [0.695, 4.887, 0.145], [6.588, 7.14, 8.512], [8.457, 10.534, 3.273], [6.08, 5.457, 6.129], [8.561, 5.176, 5.984], [9.554, 4.657, 1.966], [3.463, 4.668, 4.476], [2.008, 8.245, 8.836]], "Ta": [[1.637, 5.125, 4.078], [3.433, 2.352, 8.514], [7.491, 6.671, 6.928], [10.369, 6.218, 1.265], [7.304, 3.738, 5.459], [7.791, 3.888, 1.84]], "Ti": [[10.371, 10.109, 6.737], [1.699, 1.995, 3.404], [4.485, 6.053, 5.109], [0.61, 2.713, 6.496], [5.359, 8.542, 9.654], [7.939, 0.227, 5.272], [7.432, 6.115, 10.068], [4.532, 2.452, 1.044], [6.741, 10.673, 2.294], [4.277, 5.329, 10.607], [9.648, 0.96, 1.813], [3.415, 10.411, 1.338], [8.119, 10.56, 9.632], [2.55, 9.673, 7.676], [10.196, 5.753, 7.024], [5.371, 9.214, 6.451]]}}, "structure_relaxed_by_dft": {"cubic_cell_side_angstrom": 10.727, "positions_angstrom": {"Nb": [[2.743, 8.803, 4.601], [10.004, 9.12, 3.195], [4.848, 1.365, 5.294], [5.942, 7.095, 2.071], [8.495, 3.358, 8.737], [1.415, 3.265, 0.577], [0.641, 9.18, 10.145], [2.657, 6.323, 8.393]], "O": [[7.191, 3.238, 7.474], [2.153, 3.086, 7.191], [9.443, 7.473, 2.624], [1.566, 3.66, 2.595], [0.769, 7.604, 0.357], [5.092, 0.692, 1.568], [6.951, 8.263, 6.066], [1.032, 8.838, 3.641], [8.657, 1.583, 9.245], [6.27, 8.974, 2.468], [5.622, 3.037, 4.918], [10.085, 3.638, 7.601], [9.377, 7.378, 7.003], [8.241, 2.018, 5.312], [8.12, 3.989, 10.525], [4.543, 8.088, 5.208], [3.78, 10.262, 5.865], [9.574, 9.605, 5.09], [4.347, 6.483, 1.442], [0.566, 5.607, 5.585], [2.73, 1.595, 1.701], [3.208, 1.574, 4.394], [7.841, 0.087, 0.706], [0.809, 5.935, 8.282], [8.221, 2.086, 2.174], [3.996, 6.934, 9.684], [1.026, 6.138, 2.676], [6.495, 7.68, 0.132], [6.528, 9.858, 9.084], [0.386, 0.973, 6.249], [1.574, 9.091, 6.149], [1.848, 10.276, 0.288], [0.222, 0.959, 3.232], [2.697, 6.914, 4.378], [10.626, 2.091, 0.812], [5.7, 6.377, 3.766], [9.064, 6.65, 10.707], [3.052, 0.544, 8.405], [3.451, 6.298, 6.797], [5.896, 3.38, 1.671], [4.353, 8.848, 7.938], [7.631, 4.257, 3.715], [4.338, 9.374, 0.156], [8.395, 5.467, 8.454], [4.608, 2.085, 7.033], [0.718, 10.13, 8.318], [7.166, 5.785, 1.503], [10.243, 9.908, 1.453], [3.359, 9.646, 2.976], [9.489, 9.403, 9.715], [4.704, 2.28, 9.961], [0.95, 3.238, 4.761], [5.88, 5.0, 10.039], [6.23, 0.589, 4.025], [6.258, 0.131, 6.313], [1.877, 2.451, 9.735], [3.352, 3.934, 0.827], [3.304, 4.607, 9.039], [8.711, 10.642, 7.114], [0.715, 4.902, 0.153], [6.599, 7.145, 8.524], [8.45, 10.525, 3.267], [6.099, 5.457, 6.137], [8.572, 5.195, 5.979], [9.575, 4.646, 1.963], [3.473, 4.659, 4.481], [2.012, 8.258, 8.854]], "Ta": [[1.643, 5.109, 4.086], [3.442, 2.394, 8.509], [7.503, 6.683, 6.93], [10.385, 6.226, 1.274], [7.294, 3.766, 5.48], [7.809, 3.897, 1.842]], "Ti": [[10.369, 10.105, 6.75], [1.708, 1.979, 3.399], [4.476, 6.062, 5.107], [0.603, 2.725, 6.486], [5.36, 8.533, 9.66], [7.941, 0.241, 5.277], [7.441, 6.115, 10.074], [4.544, 2.454, 1.04], [6.736, 10.681, 2.284], [4.292, 5.329, 10.616], [9.659, 0.971, 1.83], [3.409, 10.413, 1.337], [8.101, 10.553, 9.63], [2.563, 9.699, 7.683], [10.204, 5.755, 7.057], [5.374, 9.219, 6.458]]}}, "run_times": ["melt and quench on the learned potential PET-MAD-S 1.6 (with VASP's single points, to correct its pressure), 6 runs (97 to 100 atoms): 4,938 to 10,208 s each on 4 vCPUs (AMD EPYC, Intel Xeon).", "r²SCAN+rVV10 relaxation in VASP, 6 runs (97 to 100 atoms): 317 to 8,327 s each on 16 vCPUs (AMD EPYC, Intel Xeon).", "r²SCAN response to a field in VASP, 4 runs (97 to 100 atoms): 1,441 to 2,931 s each on 16 vCPUs (AMD EPYC, Intel Xeon).", "r²SCAN+rVV10 force constants in VASP, 4 runs (97 to 100 atoms): 830 to 1,183 s each on 16 vCPUs (AMD EPYC, Intel Xeon).", "r²SCAN+rVV10 elastic constants in VASP, 6 runs (97 to 100 atoms): 899 to 2,507 s each on 16 vCPUs (AMD EPYC, Intel Xeon).", "HSE06 levels in VASP, 4 runs (97 to 100 atoms): 262 to 595 s each on 16 vCPUs (AMD EPYC, Intel Xeon).", "r²SCAN optical spectrum in VASP, 4 runs (97 to 100 atoms): 506 to 1,056 s each on 16 vCPUs (AMD EPYC, Intel Xeon)."]}